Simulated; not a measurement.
{"formula": "LaFeRu", "space_group": "Imma", "property": "altermagnetism and spin splitting", "method": {"name": "r²SCAN", "program": "dft", "known_error": "Its classing of a given order agreed with a second analysis for all 137 antiferromagnets in our tests, so it is as sure as the calculated order and structure."}, "notes": ["The remaining notes are on the crystal's structure and ground state.", "r²SCAN puts the magnetic metals Cr, Fe and Co too low in energy beside many of their compounds, so one that has been made can seem unstable, most of all where that element is among its competing phases.", "r²SCAN can give a metal moments that are too large, or that the real one lacks, and can choose the wrong order."], "caution": "The crystal's structure or ground state is in some doubt; see the notes after the results.", "values": {"is_altermagnet": false, "largest_spin_moment_within_a_sphere_μB": 2.94, "best_other_order_less_best_altermagnet_meV_per_magnetic_atom": -159}, "structure": {"cell": {"a": 5.151, "b": 5.756, "c": 7.477}, "sites": [["La", "4e", 0, 0.25, 0.6274], ["Fe", "4c", 0.25, 0.25, 0.25], ["Ru", "4a", 0, 0, 0]], "relaxed_in": "r²SCAN", "starting_structure": "a calculated one from the Alexandria database"}, "ground_state": {"method": "r²SCAN", "program": "dft", "energy_above_hull_meV_per_atom": 108, "magnetic_order": "antiferromagnetic", "kind_of_order_is_decided_in_this_method": false}, "notes_on_the_results": {"notes": ["In the calculated order, spins are parallel out to 2.58 Å, and opposed in half of the Fe–Fe pairs at 4.72 Å and in none at 5.15 Å. The real crystal's pattern can be another.", "It isn't an altermagnet, since a translation takes one spin's atoms to the other's, which makes the two spins' bands the same at every k-point. Of the orders that were searched, the best altermagnet lies 159 meV per Fe higher. That compares the best order of each sort on the structure and k-points of the search's rougher runs, and so leaves out what each gains by relaxing.", "The remaining notes are on the crystal's structure and ground state.", "The magnetic order is undecided, since the lowest states are too close to rank with confidence.", "In its magnetic order, a distortion shifts atoms by up to 0.01 Å, which is averaged out in the structure that is given."]}}